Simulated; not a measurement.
{"formula": "C15H14CuIN6O2", "space_group": "P-1", "property": "band gap", "method": {"name": "HSE06, without phonons or spin–orbit coupling, but for the values that name the coupling", "program": "dft", "known_error": "In our tests on 80 compounds of Cu or Ag, HSE06 missed the measured gap by 0.35 eV on average, and was usually too narrow."}, "notes": ["The change that spin–orbit coupling makes to the gap is from HSE06 made self-consistent with it.", "Coordinates of k are in the reciprocal axes of the conventional cell."], "structure": {"cell": {"a": 9.553, "b": 9.859, "c": 10.124, "alpha": 101.79, "beta": 96.07, "gamma": 116}, "sites": [["Cu", "2i", 0.0997, 0.1463, 0.103], ["C", "2i", 0.13, 0.7169, 0.9163], ["C", "2i", 0.1443, 0.5849, 0.8512], ["C", "2i", 0.1623, 0.7676, 0.3492], ["C", "2i", 0.22, 0.8783, 0.4933], ["C", "2i", 0.2526, 0.8388, 0.0226], ["C", "2i", 0.2774, 0.5654, 0.8891], ["C", "2i", 0.2864, 0.8202, 0.5981], ["C", "2i", 0.3104, 0.3285, 0.5847], ["C", "2i", 0.3128, 0.4606, 0.5563], ["C", "2i", 0.387, 0.8228, 0.0577], ["C", "2i", 0.3993, 0.6888, 0.9923], ["C", "2i", 0.4337, 0.338, 0.6825], ["C", "2i", 0.4298, 0.3857, 0.2742], ["C", "2i", 0.4355, 0.5204, 0.2455], ["C", "2i", 0.4452, 0.6029, 0.6303], ["O", "2i", 0.0267, 0.6241, 0.357], ["O", "2i", 0.4234, 0.8124, 0.5523], ["N", "2i", 0.0079, 0.501, 0.7506], ["N", "2i", 0.0121, 0.2979, 0.1487], ["N", "2i", 0.0823, 0.427, 0.251], ["N", "2i", 0.316, 0.2301, 0.2247], ["N", "2i", 0.365, 0.1459, 0.2816], ["N", "2i", 0.4924, 0.7556, 0.6344], ["H", "2i", 0.1209, 0.8141, 0.2737], ["H", "2i", 0.1224, 0.8955, 0.5273], ["H", "2i", 0.2107, 0.214, 0.5305], ["H", "2i", 0.2002, 0.7025, 0.5993], ["H", "2i", 0.22, 0.4539, 0.4799], ["H", "2i", 0.2532, 0.7373, 0.3176], ["H", "2i", 0.2422, 0.941, 0.0723], ["H", "2i", 0.2845, 0.4612, 0.8395], ["H", "2i", 0.3118, 0.9924, 0.4898], ["H", "2i", 0.3262, 0.9006, 0.7022], ["H", "2i", 0.3411, 0.5126, 0.1703], ["H", "2i", 0.4238, 0.2305, 0.7021], ["H", "2i", 0.4876, 0.9165, 0.1367], ["H", "2i", 0.5089, 0.6841, 0.0237], ["I", "2i", 0.1161, 0.1013, 0.8408]], "relaxed_in": "r²SCAN+rVV10", "starting_structure": "a measured one from the Crystallography Open Database"}, "values": {"band_gap_eV": 2.6, "gap_type": "indirect, but nearly direct", "valence_top_at": "zone-boundary point k = (0.5, −0.5, 0)", "conduction_bottom_at": "zone-boundary point k = (0, 0, 0.5)", "least_direct_gap_eV": 2.61, "least_direct_gap_at": "zone-boundary point k = (0, 0, 0.5)", "band_gap_with_spin_orbit_eV": 2.53, "least_direct_gap_with_spin_orbit_eV": 2.54}, "ground_state": {"method": "r²SCAN+rVV10", "program": "dft", "energy_above_hull_meV_per_atom": 370, "band_gap_eV": 1.48, "band_gap_with_spin_orbit_eV": 1.45, "magnetic_order": "none"}, "notes_on_the_results": {"notes": ["The remaining notes are on the crystal's structure and ground state.", "Its volume ends 7% smaller than in the measured structure from which it began. The calculation leaves out thermal and zero-point expansion."]}, "run_times": {"this_property": ["HSE06 single point with band energies (78 atoms, 8 k-points, bands at 5 k-points): 41 s on 32 vCPUs (AMD EPYC).", "HSE06 single point (78 atoms, 8 k-points): 26 s on 32 vCPUs (AMD EPYC).", "HSE06+SOC single point (78 atoms, 8 k-points): 2.4 min on 32 vCPUs (AMD EPYC).", "Together these used 1.9 vCPU-hours."]}}